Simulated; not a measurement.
{"formula": "CrZrTi2S6", "space_group": "R3", "property": "relaxed structure and formation energy", "method": {"name": "r²SCAN", "program": "dft", "known_error": "On magnetic metals in our tests, it missed measured formation enthalpies by 0.08 eV per atom and volumes by 2% on average. Its competing phases and elements may have used any of our builds. Put on one zero, their energies agreed within 0.13 meV per atom in nine of ten, but about one magnetic run in fifty ended in another state."}, "notes": ["A learned potential took the relaxation's first steps, and DFT finished it. No distortion of lower symmetry was looked for, except any that an order of spins or orbitals brings, so the crystal may be unstable against one.", "The hull is built from a list of measured and predicted phases of these elements, in the same method. Most of those were relaxed by a learned potential and then loosely by DFT, which in a few left the potential's cell as it was.", "In our tests the cohesive energies of 22 transition metals missed by 0.4 eV per atom on average, and a compound carries its elements' errors in proportion.", "The states at the Fermi level are averaged over about 0.1 eV.", "A label such as Ti1 counts that element's sites, in the structure's order.", "Our list of phases has no other structure of this formula, so none was compared.", "Without a U, r²SCAN can turn an insulating sulfide or selenide with moments into a metal, as r²SCAN did GaV₄S₈ in our tests, though most such metals had no gap in HSE06 either.", "r²SCAN can give a metal moments that are too large, or that the real one lacks, and can choose the wrong order."], "caution": "Some of these results are doubtful; see the notes after them.", "structure": {"cell": {"a": 6.159, "c": 17.186}, "sites": [["Cr", "3a", 0, 0, 0], ["Zr", "3a", 0, 0, 0.501], ["Ti", "3a", 0, 0, 0.1812], ["Ti", "3a", 0, 0, 0.676], ["S", "9b", 0.0042, 0.3365, 0.2606], ["S", "9b", 0.0275, 0.679, 0.7557]], "relaxed_in": "r²SCAN", "before_relaxation": {"source": "a calculated one from the Alexandria database", "space_group": "R3", "cell": {"a": 6.106, "c": 17.253}, "sites": [["Cr", "3a", 0, 0, 0], ["Zr", "3a", 0, 0, 0.4988], ["Ti", "3a", 0, 0, 0.1757], ["Ti", "3a", 0, 0, 0.673], ["S", "9b", 0.0008, 0.3316, 0.258], ["S", "9b", 0.0262, 0.6808, 0.7522]]}}, "values": {"formation_energy_eV_per_atom": -1.481, "energy_above_hull_meV_per_atom": 71, "cohesive_energy_eV_per_atom": 5.11, "band_gap_eV": 0.0, "states_at_fermi_level_per_eV_per_atom": 0.35, "unenhanced_sommerfeld_coefficient_mJ_per_K2_per_mol_of_atoms": 0.84, "density_g_per_cm3": 3.81, "volume_Å3_per_atom": 18.82, "magnetic_order": "ferrimagnetic", "kind_of_order_is_decided_in_this_method": false, "net_moment_μB_per_formula_unit": 3.69, "dimensions_of_bonding": 3, "is_polar": true, "nearest_neighbours_Å": {"Cr–S": 2.42, "Ti–S": 2.47, "Zr–S": 2.56}, "neighbours": {"Cr": "6 S (3 at 2.42 and 3 at 2.46 Å) and 1 Ti at 3.11 Å [CrS₆ octahedron, angles 85 to 96°]", "Zr": "6 S (3 at 2.56 and 3 at 2.58 Å) and 1 Ti at 3.01 Å [ZrS₆ octahedron, angles 86 to 95°]", "Ti1": "6 S (3 at 2.47 and 3 at 2.49 Å) and 1 Cr at 3.11 Å [TiS₆ octahedron, angles 84 to 92°]", "Ti2": "6 S (3 at 2.47 and 3 at 2.48 Å) and 1 Zr at 3.01 Å [TiS₆ octahedron, angles 86 to 92°]", "S1": "1 Cr at 2.42 Å, 2 Ti at 2.47 Å and 1 Zr at 2.58 Å", "S2": "1 Cr at 2.46 Å, 2 Ti at 2.48 and 2.49 Å and 1 Zr at 2.56 Å"}, "lowest_mixture_of_other_formulas": [{"formula": "Ti3S4", "space_group": "P6_3/m", "share_of_atoms": 0.467, "formation_energy_eV_per_atom": -1.663, "structure_is_by_analogy": true}, {"formula": "ZrS2", "space_group": "P-3m1", "share_of_atoms": 0.3, "formation_energy_eV_per_atom": -1.793, "structure_is_from": "the Materials Project"}, {"formula": "Cr3S4", "space_group": "C2/m", "share_of_atoms": 0.233, "formation_energy_eV_per_atom": -1.019, "structure_is_from": "the Materials Project"}], "energy_above_that_mixture_meV_per_atom": 71}, "notes_on_the_results": {"notes": ["Through its 6 S, Cr shares a face with 1 Ti, edges with 3 Ti, and corners with 6 Zr and 3 Ti. Through its 6 S, Zr shares a face with 1 Ti, edges with 3 Ti, and corners with 6 Cr and 3 Ti. Through its 6 S, Ti1 shares a face with 1 Cr, edges with 3 Zr, and corners with 3 Cr and 6 Ti (Ti–S–Ti 132 to 137°). Through its 6 S, Ti2 shares a face with 1 Zr, edges with 3 Cr, and corners with 3 Zr and 6 Ti (Ti–S–Ti 132 to 137°).", "The formation energy is relative to antiferromagnetic bcc Cr, ω-Zr (lower in r²SCAN than its usual form), ω-Ti (lower in r²SCAN than its usual form) and orthorhombic S₈.", "The magnetic order is undecided, since the lowest states are too close to rank with confidence."]}, "run_times": {"relaxation_and_ground_state": ["The learned potential PET-OMat, first guess at the structure, which DFT may not use (10 atoms): 9 s on 4 vCPUs (Intel Xeon).", "r²SCAN single point (10 atoms, 4×4×4 k-mesh, spin-polarised): 29 s on 4 vCPUs (AMD EPYC).", "r²SCAN single point (10 atoms, 320 k-points, spin-polarised, light settings): 28 s on 16 vCPUs (Intel Xeon).", "r²SCAN relaxation, 5 runs (spin-polarised): from 20 s (20 atoms, 108 k-points, 5 steps) to 41 s (40 atoms, 64 k-points, 5 steps) on 16 vCPUs, summing to 2.5 min.", "r²SCAN single point, 2 runs (10 atoms, light settings): 12 s (100 k-points, spin-polarised) and 18 s (320 k-points) on 4 vCPUs (AMD EPYC).", "r²SCAN single point, 20 runs (spin-polarised): from 8 s (10 atoms, 100 k-points, light settings) to 78 s (20 atoms, 256 k-points) on 16 vCPUs, summing to 12 min.", "r²SCAN single point with band energies (10 atoms, 8×8×8 k-mesh, bands at 246 k-points, spin-polarised): 18 s on 16 vCPUs (AMD EPYC).", "Together these used 4.2 vCPU-hours."]}}